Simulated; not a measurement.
{"property": "binding of a point defect to a dislocation", "host": "BAs", "host_structure": "zinc-blende", "dislocation": "90° Shockley partial", "burgers_vector": "1/6⟨112⟩, 1.95 Å long", "line": "⟨110⟩", "glide_plane": "{111}", "core": "B core", "form": "glide set, with the double-period reconstruction", "defect": "Ni in place of B", "series": ["Substitutes for B, and its vacancy, at the 90° Shockley partial (B core; double period) in BAs, by defect", "Ni in place of B at the dislocations of BAs, by dislocation"], "definition": "The defect's energy in the perfect crystal less that at its best place found at the core, each over the same cell without it, so that a positive value means attraction. The defect is defined by the atoms added and removed, and may take any shape. The main value has the Fermi level at the middle of each method's own gap, and on each side the charge that HSE06 makes stable there, among those found. The cores' own bands keep their filling.", "cell": "A periodic cell of 576 atoms, 13.5 Å long along the line, has two straight dislocations of opposite sign, joined by a ribbon of intrinsic stacking fault. Each lies 17 Å from the nearest other, and the cell was strained to cancel its mean stress, except along the line. The two cores are chemically unlike, and can carry opposite charges, which shifts each one's electrostatic potential. One dislocation takes the defect.", "method": "Plane-wave PAW DFT in our DFT code, at 0 K, with no vibrations or spin–orbit coupling. Every run has a cutoff of 330 eV (the middle of its fade, and below the program's default for many elements), with our DFT code's larger frozen core for As, and Gaussian smearing of 0.01 eV. r²SCAN relaxed the structures, at its own lattice. The values in HSE06 and a dielectric-dependent r²SCAN hybrid (10.7% exact exchange, which is 1/ε∞ in r²SCAN) are single points on those. Each supercell's energy follows our DFT code's search for lower electronic states, magnetic ones included. The reference is a perfect supercell of 576 atoms with the same length along the line. Forces are under 0.02 eV/Å, at the k-point (¼, ¼, ¼). Charged cells have Kumagai and Oba's correction, with r²SCAN's static permittivity (a mean of 9.4), and the two cells are aligned by the potential at the atoms farthest from the cores. A charge counts only where our own test finds its carriers bound to the defect, and not spread through the cell or along a core. A carrier that only a hybrid's own relaxation would trap is missed.", "search": "At the core the learned potential PET-OMat made 66 relaxations, from unlike sites and from random leaps. At each charge of the main search another learned potential relaxed 46 starts. DFT relaxed 14 structures: the lowest of those and some sites picked for their strain or bonding, and at other charges its own lowest and some with a bond opened. The perfect crystal was searched likewise, with 8 in DFT.", "known_errors": "This kind of calculation missed its small check against measurements. In Si, r²SCAN binds neutral O 44% and neutral B 90% more strongly than measured, and neutral Au 53% more weakly, though measurements average over sites. A weaker check of sites, mostly against images of nitride alloys, passed with 9 of 10: in eight cases in GaN, AlN and diamond (four from one experiment) r²SCAN puts the solute on the observed side of the core, as its size alone would, and in GaN it picks the dislocation that gathers more Al, but not the one that gathers more Mg. Binding energies in other hosts, and the charge levels, are unchecked. In 15 repeats, a cell with 1.8 times the atoms changed r²SCAN's binding by 0.025 eV (3%) on average, and by up to 0.08 eV (20%) for a charged dopant in GaAs. In 5, a longer line changed it by 0.016 eV (1%) on average. In 29 random cases, two searches from different seeds, one twice as wide and neither with exchanges of atoms, gave main values within 0.05 eV in 25. For a vacancy and an interstitial in SiC they differed by 0.6 and 0.7 eV (19 and 66%). In 6 cases the energy at some charge differed by over 0.1 eV, so the other charges and the levels are less sure. On 67 bindings in 14 semiconductors, r²SCAN in VASP differed by 0.024 eV (2%) on average, and at most by 0.18 eV (43%), for Cu in InP. That leaves out five in which VASP ended in another spin state, and those in which it gave no value. In 58 tests of r²SCAN, PBEsol and RPBE on small cells, these settings gave forces within 0.5% of those at 600 eV with the default cores.", "doubts": ["Some of these results are doubtful; see the notes after them."], "charge": {"at_the_core": 0, "in_the_perfect_crystal": -1}, "binding_energy_eV": {"r²SCAN": 1.28, "HSE06": 1.27, "dielectric-dependent r²SCAN hybrid": 1.21}, "agreement": "All find attraction. They span 0.07 eV, or 6% of their mean size.", "by_charge": {"+2": {"r²SCAN at the core": "not calculated", "r²SCAN in the perfect crystal": "4 As at 2.21–2.22 Å, 1.0 μB, and metastable, as freeing carriers to a band gains 0.23 eV"}, "+1": {"r²SCAN at the core": "1 B + 4 As at 1.98–2.55 Å, 0.0 μB", "r²SCAN in the perfect crystal": "4 As at 2.22–2.23 Å, 2.0 μB", "binding_eV": {"r²SCAN": 1.83, "HSE06": 2.12}}, "0": {"r²SCAN at the core": "4 As at 2.22–2.31 Å, 1.0 μB", "r²SCAN in the perfect crystal": "4 As at 2.22 Å, 3.0 μB", "binding_eV": {"r²SCAN": 1.42, "HSE06": 1.6}}, "−1": {"r²SCAN at the core": "changes the other dislocation's bonds, probably by passing carriers to it", "r²SCAN in the perfect crystal": "4 As at 2.19–2.23 Å, 2.0 μB"}, "−2": {"r²SCAN at the core": "not calculated", "r²SCAN in the perfect crystal": "4 As at 2.18–2.21 Å, 1.0 μB"}}, "charge_levels": {"about": "Transitions between the charges that count, in eV above the perfect crystal's valence edge, so with no shallow, hydrogen-like ones. HSE06 has only the charges that r²SCAN makes stable, or nearly so, in or near its gap, at the core or in the crystal. The core's are given only within the window in which the clean core stays neutral, as judged by the clean array's bands and by opening a bond to trap two carriers.", "r²SCAN": {"crystal's_gap": 1.4, "in_the_perfect_crystal": {"0/−1": 0.56, "−1/−2": 1.37}, "window": [0.11, 0.54], "at_the_core": {"+1/0": 0.38}, "binding_eV_with_the_Fermi_level_at_the_window's_ends": [1.69, 1.42]}, "HSE06": {"crystal's_gap": 1.84, "in_the_perfect_crystal": {"0/−1": 0.59, "−1/−2": 1.64}, "window": [0.13, 0.98], "at_the_core": {"+1/0": 0.47}, "binding_eV_with_the_Fermi_level_at_the_window's_ends": [1.94, 1.21]}}, "by_place": {"about": "r²SCAN's binding at each unlike place that it relaxed, with the charge 0 there and in the perfect crystal. It leaves out 3 where the defect didn't hold that charge or the other dislocation changed, which may be lower.", "columns": ["x from the core's middle (Å)", "y", "the clean site's volume (% over the crystal's)", "nearest atoms", "binding (eV)"], "rows": [[0.0, -2.5, 7.9, "4 As at 2.22–2.31 Å, with 1 μB, for 3 in the crystal", 1.42], [2.0, 0.0, -4.0, "1 B + 4 As at 1.96–2.55 Å, with 1 μB, for 3 in the crystal", 1.41], [-2.0, 0.0, -4.5, "1 B + 4 As at 1.96–2.57 Å, with 1 μB, for 3 in the crystal", 1.41], [7.9, -8.4, 0.3, "4 As at 2.22–2.23 Å", 0.04, "between the dislocations"]]}, "structures_in_r²SCAN": {"about": "Of the main states. Atoms are given in Å from the guest, with z along the line, and at the core y normal to {111}. The crystal's nearest neighbours are 2.07 Å apart. A Löwdin charge depends on its basis, and suits only a comparison of the two places.", "clean_core": {"period_ang": 6.77, "in_6.77_ang_of_line": {"rings_of_3_4_5_or_7_atoms": {"5": 4, "7": 8}, "atoms_without_their_four_usual_neighbours": {"B bonded to 3 As and 1 B": 4}}, "shortest_and_longest_bonds_ang": {"B–As": [2.0, 2.22], "B–B": [1.79, 1.79]}, "least_and_greatest_bond_angle_deg": [91, 134]}, "at_the_core": {"ang_from_the_core's_middle": 2.5, "side": "away from the extra half-plane (stretched)", "clean_site's_Voronoi_volume_percent_over_the_crystal's": 7.9, "clean_site's_neighbours": {"As": 4}, "electron's_potential_energy_at_the_clean_site_over_the_far_atoms'_eV": 0.03, "nearest_atoms": "4 As at 2.22–2.31 Å", "ang_off_its_site": 0.31, "host_atoms_that_moved_over_0.3_bonds": 0, "Lowdin_charge_e": 0.64, "moment_added_to_the_cell_muB": 1.0, "guest's_Hirshfeld_moment_muB": 0.58, "atoms": ["Ni 0.00 0.00 0.00", "As -0.75 2.00 -0.59", "As 1.20 -1.02 1.61", "As -2.13 -0.85 -0.07", "As 1.12 -0.86 -1.82", "B 0.67 2.57 0.82", "B 0.18 -0.22 3.22", "As 0.58 1.84 2.91", "B 2.34 2.63 0.16", "B -3.10 -0.22 1.65", "B 0.17 -0.17 -3.55", "B -1.97 -2.98 -0.07", "B 3.20 -0.28 1.63", "B 3.14 -0.24 -1.77", "B -3.14 -0.22 -1.78", "B 1.04 -2.98 -1.78", "B 1.08 -3.08 1.62", "B -2.61 2.60 -0.06"]}, "in_the_perfect_crystal": {"nearest_atoms": "4 As at 2.19–2.23 Å", "ang_off_its_site": 0.13, "host_atoms_that_moved_over_0.3_bonds": 0, "Lowdin_charge_e": 0.68, "moment_added_to_the_cell_muB": 2.0, "guest's_Hirshfeld_moment_muB": 1.02, "charge_correction_eV": 0.09, "atoms": ["Ni 0.00 0.00 0.00", "As 1.00 -0.91 1.73", "As -0.09 2.19 -0.15", "As 0.96 -0.81 -1.84", "As -2.08 -0.81 -0.10", "B -0.03 -0.11 3.32", "B -1.04 2.73 1.59", "B 1.90 2.73 -0.11", "B 2.90 -0.11 1.63", "B -3.00 -0.09 1.60", "B 2.89 -0.10 -1.80", "B -1.05 2.77 -1.83", "B -0.04 -0.09 -3.48", "B -3.00 -0.09 -1.78", "B 0.96 -2.93 1.66", "B -2.02 -2.86 -0.09", "B 0.94 -2.87 -1.80"]}}, "notes_on_the_results": {"doubts": ["In r²SCAN the clean cell would itself take up charge at that Fermi level, so the neutral line isn't the true reference there."]}, "run_times": ["r²SCAN relaxation of the host alone in the dipole's cell, with a search for lower electronic states, in our DFT code (576 atoms): 20 s on one H100.", "a search of a defect's sites and shapes, with the learned potential PET-OMat, 2 runs (576 atoms): 203 to 236 s each on 16 vCPUs (AMD EPYC 9755).", "r²SCAN relaxation of the defect in the dipole's cell, with a search for lower electronic states, in our DFT code, 14 runs (576 atoms): 32 to 78 s each on one H100.", "relaxations with a learned potential, and not DFT, 8 runs (576 atoms): 4 to 9 s each on one shared H100.", "r²SCAN relaxation of the host after the guest has left, in the dipole's cell, with a search for lower electronic states, in our DFT code (576 atoms): 31 s on one H100.", "HSE06 single point of the defect in the dipole's cell, with a search for lower electronic states, in our DFT code, 2 runs (576 atoms): 91 to 247 s each on one H100.", "HSE06 single point of the host alone in the dipole's cell, with a search for lower electronic states, in our DFT code (576 atoms): 34 s on one H100.", "r²SCAN relaxation of carriers that the clean core traps, in the dipole's cell, with a search for lower electronic states, in our DFT code, 2 runs (576 atoms): 23 to 40 s each on one H100.", "dielectric-dependent r²SCAN hybrid single point of the defect in the dipole's cell, with a search for lower electronic states, in our DFT code (576 atoms): 107 s on one H100.", "dielectric-dependent r²SCAN hybrid single point of the host alone in the dipole's cell, with a search for lower electronic states, in our DFT code (576 atoms): 42 s on one H100.", "r²SCAN relaxation of the host alone in the perfect supercell, with a search for lower electronic states, in our DFT code (576 atoms): 20 s on one H100.", "r²SCAN relaxation of the defect in the perfect supercell, with a search for lower electronic states, in our DFT code, 8 runs (576 atoms): 37 to 64 s each on one H100.", "HSE06 single point of the defect in the perfect supercell, with a search for lower electronic states, in our DFT code, 5 runs (576 atoms): 53 to 102 s each on one H100.", "HSE06 single point of the host alone in the perfect supercell, with a search for lower electronic states, in our DFT code (576 atoms): 38 s on one H100.", "dielectric-dependent r²SCAN hybrid single point of the defect in the perfect supercell, with a search for lower electronic states, in our DFT code (576 atoms): 136 s on one H100.", "dielectric-dependent r²SCAN hybrid single point of the host alone in the perfect supercell, with a search for lower electronic states, in our DFT code (576 atoms): 47 s on one H100."]}